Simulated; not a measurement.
{"formula": "Rb2Ho2PaSe6", "space_group": "C2/m", "property": "refractive index and optical absorption", "method": {"name": "r²SCAN+rVV10 by independent particles, moved to HSE06's gap, without excitons, local fields, phonons or spin–orbit coupling", "program": "Our DFT code (and our DFT code for the ground state's spin–orbit coupling)", "known_error": "We have no test on magnets or with 4f electrons held in the core, and in our tests on 54 other crystals with direct gaps over 1.2 eV, it missed the refractive index measured below the gap by 3% on average."}, "notes": ["Spin–orbit coupling, which is left out, splits a partly filled f shell, and may change the gap and this spectrum markedly.", "The onsets share the error of HSE06's gap. We have no test on such magnets, and in our tests on four magnetic dioxides of actinides HSE06 missed the measured gap by 0.3 eV on average.", "Coordinates of k are in the reciprocal axes of the conventional cell.", "The remaining notes are on the crystal's structure and ground state.", "Few compounds of Pa have been made, so a missing competing phase is likelier than usual.", "Ho is calculated as trivalent, with its 4f electrons held in the core, so their moment and levels are left out. Its PAW file is pslibrary's, regenerated with an added f projector that was set by agreement with VASP.", "A partly filled 5f shell has several states in r²SCAN, and a calculation can end in one that is up to 0.1 eV per atom above the lowest, with another gap and another ranking of the magnetic orders.", "r²SCAN puts the filled 5f levels of protactinium too high and the empty ones too low, so the real gap may be much wider than r²SCAN's.", "With spin–orbit coupling a gap in r²SCAN+rVV10 is usually too narrow, so it needn't be nearer the real one than the gap without.", "r²SCAN+rVV10 can choose the wrong magnetic order, or give one to a crystal that really has none."], "caution": "Some of these results are doubtful; see the notes after them.", "values": {"refractive_index_at_long_wavelengths": 2.17, "electronic_permittivity": 4.71, "refractive_index_at_589_nm": 2.36, "refractive_index_at_589_nm_by_polarisation": {"perpendicular to the ab plane": 2.14, "along b": 2.46, "along a": 2.46}, "birefringence_at_long_wavelengths": 0.163, "birefringence_at_589_nm": 0.32, "abbe_number": null, "onset_of_direct_absorption_at_1_per_μm_eV": 2.15, "onset_above_band_gap_eV": 0.03, "onset_of_direct_absorption_at_10_per_μm_eV": 4.35, "direct_absorption_at_589_nm_per_μm": 0, "efficiency_of_an_ideal_solar_cell_0.5_μm_thick_by_direct_absorption_percent": 13.7}, "structure": {"cell": {"a": 7.173, "b": 12.44, "c": 8.399, "beta": 106.62}, "sites": [["Rb", "4g", 0, 0.167, 0], ["Ho", "4h", 0, 0.3334, 0.5], ["Pa", "2c", 0, 0, 0.5], ["Se", "4i", 0.27, 0, 0.3056], ["Se", "8j", 0.2323, 0.1671, 0.6944]], "relaxed_in": "r²SCAN+rVV10", "starting_structure": "a calculated one from the Alexandria database"}, "ground_state": {"method": "r²SCAN+rVV10", "program": "Our DFT code, and our DFT code for spin–orbit coupling", "energy_above_hull_meV_per_atom": 2, "magnetic_order_without_4f_moments": "ferromagnetic", "kind_of_order_is_decided_in_this_method": false}, "notes_on_the_results": {"notes": ["Every transition is moved up by 1.31 eV, which makes the least direct gap 2.13 eV, as in HSE06. That is also its band gap, to within 0.02 eV.", "The transition across r²SCAN+rVV10's least direct gap, at the zone-boundary point k = (0, 1, 0), is weak: its Kane energy 2|p|²/m is 0.04 eV, as a mean over polarisations. The first transition at that point whose mean Kane energy is 1 eV or more lies 2.26 eV higher.", "Some polarisation reaches 1 per μm at 2.14 eV, but from 3.40 to 4.10 eV none does, and only at 4.16 eV do they all. The first polarisation lies along a and the last along b, 90° apart. In between, the strongest absorption falls back to 0.10 per μm, at 3.48 eV.", "Up to 9 eV, the mean ε₂, smoothed by 0.1 eV, has peaks of 0.68 at 2.3 eV, 6.8 at 4.8 eV and 7.6 at 8.1 eV.", "The mean index doesn't rise from 656 nm to 486, where it is 2.27 and 2.26, so it has no Abbe number.", "The mean indices, the absorption, its onsets and the efficiency are from n and k averaged over the three principal polarisations, whose permittivities are the eigenvalues of the complex tensor. The electronic permittivity is the mean of those eigenvalues in the static limit, and so needn't be the mean index squared.", "Sunlight (AM1.5G) offers 12.1 mA/cm² above the band gap of 2.12 eV, of which a film 500 nm thick on a mirror, with no reflection at its front, absorbs 8.2. With only the radiative loss of a perfect absorber with that gap, a film's efficiency would be 13.7%. That is as uncertain as the absorption near the edge.", "The shift exceeds the gap that it corrects, so the strength of the absorption near the edge is uncertain. Where that absorption is strong, the index is uncertain too, even at long wavelengths. In a magnet one shift for all transitions is crude, and those within an ion's own shell, which colour many such crystals, are missing. With Pa, spin–orbit coupling could lower the edge by anything from almost nothing to about 1.2 eV, and no value from this spectrum is corrected for that. If p, d or f levels of Pa form a band edge, spin–orbit coupling mixes them, which can brighten a weak or forbidden transition, though not one that parity forbids, and can shrink the spread between polarisations. The 4f electrons of Ho are held in the core, so every transition from or to them is missing, and the real crystal can absorb light below these onsets. r²SCAN+rVV10 misplaces the f levels of Pa, so the transitions from or to them are unreliable.", "A weaker band lies below the main absorption, and the onset at 1 per μm may be either's.", "The remaining notes are on the crystal's structure and ground state.", "The ground state's moments on protactinium are the spins alone, without the orbital moments that spin–orbit coupling brings. The real moments on protactinium, and their order, may be quite different, or they may vanish.", "The magnetic order is undecided, since the lowest states are too close to rank with confidence.", "The earlier builds can't add it with PAW files that hold 4f electrons in the core. The runs started from the ground state's moments, but not from its filling of the f orbitals, and may have ended in another. The two runs' gaps are 0.71 eV with the coupling and 0.86 eV without it, and the gap that is given adds that change to the ground state's own. The run with the coupling was started afresh, and also from the state without it. The starts ended within 0.1 meV per atom of each other, and the first is given."]}, "run_times": {"this_property": ["Our DFT code, HSE06 single point with band energies, 2 runs (11 atoms, 3×3×3 k-mesh, bands at 5 k-points, spin-polarised): 4.4 to 6.0 min each on 16 vCPUs (Intel Xeon).", "Our DFT code, PBEsol+U single point, with its SCF unconverged (11 atoms, 8 k-points, spin-polarised): 97 s on 4 vCPUs (Intel Xeon).", "Our DFT code, PBEsol+U single point, 2 runs (11 atoms, 8 k-points, spin-polarised): 22 to 64 s each on 4 vCPUs (Intel Xeon).", "Our DFT code, PBEsol+U search for the lowest filling of the orbitals (11 atoms, 8 k-points, spin-polarised, light settings): 40 s on 4 vCPUs (Intel Xeon).", "Our DFT code, r²SCAN+rVV10 single point with independent-particle optics, 2 runs (11 atoms, 108 k-points, spin-polarised): 54 s (1 k-point for the optics, 41 empty bands) and 21 min (85 empty bands, k·p interpolation between the k-points) on 16 vCPUs.", "Together these used 8.8 vCPU-hours."]}}